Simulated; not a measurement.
{"fragment": "Zr(N(CH3)2)3", "formula": "ZrC6H18N3", "face": "ZrSi₂(021)", "about": "Part of a network of reactions for the thermal atomic layer deposition of ZrSi2 on itself. The slab was cut from the crystal at rev-vdW-DF2's lattice (a = 3.698, b = 14.789, c = 3.674 Å), and is 8.9 Å thick, with its lowest 56% of atoms held and Si outermost. In rev-vdW-DF2 it had the lowest surface energy, by only 2.8%, of 36 endings of 9 low-index faces that aren't polar, each in its smallest cell, at chemical potentials midway between those of the film's equilibria with its two neighbouring solids. In rev-vdW-DF2's tests of this slab with Cl, CO and an adatom, a finer k-mesh than the energies' moved an energy of adsorption by up to 0.02 eV (1.3%), a wider cell (where the site was the same) by 0.03 eV (2.3%), and more held layers by 0.10 eV (7.1%), where the percentages are of those energies' mean size. By rev-vdW-DF2's static energies this ending would take up more Si even at the film's Si-poor limit, so a lone fragment here binds to a face that would probably be partly covered.", "method": "Plane-wave PAW DFT. rev-vdW-DF2 made the structures and vibrations, from starts that learned potentials proposed, and r²SCAN+rVV10, optB88-vdW and RPBE are single points on those structures. optB88-vdW is close kin to rev-vdW-DF2, so their agreement shows little, and RPBE has no dispersion, so it binds large fragments too weakly. A star marks what is adsorbed. Each fragment is alone in its cell on a clean face, where a film that grows is crowded and rough. Energies are electronic, with no zero-point energy unless they say so. The slab is Zr30Si60, with its lowest 50 atoms held, in a cell of 1.53 nm² by 27.5 Å, with a dipole correction. Its k-mesh is 2×2 shifted for structures and 2×2 shifted for energies, which are extrapolated from a Gaussian smearing of 0.2 eV. Each energy had a search for lower electronic states. rev-vdW-DF2's also tested for a magnet, and the other methods have spin only where it found one. Free molecules and solids were relaxed in rev-vdW-DF2 too, in cells and meshes of their own, and each method has one cutoff for them and the slab. Atoms count as bonded within 1.22 times the sum of their covalent radii plus 0.1 Å, and hollows of different stacking aren't told apart. Wavenumbers are with the slab held still, so by the reduced mass the stretch of a bond to one of its atoms is too low, by up to about half where that atom is much the lighter.", "search": "The learned potential PET-MAD relaxed 112 starts, which were made by docking it at random sites. It then tried 96 changes to the lowest. Another learned potential relaxed 144 more starts. DFT relaxed 4 of the proposed structures.", "known_errors": ["Against 9 binding energies of H, O and small molecules on Ru, Rh and Ir, derived from measurements, the mean absolute error was 0.33 eV (29% of the mean size) in rev-vdW-DF2, 0.49 (43%) in r²SCAN+rVV10, 0.33 (29%) in optB88-vdW and 0.29 (25%) in RPBE. In rev-vdW-DF2, all of them were too strong. RPBE's error is mostly that of NH₃ and two alkanes, which it binds too weakly or not at all. In rev-vdW-DF2, 7 differences between them of over 0.2 eV (0.61 on average) were 25% off, and 100% had the right sign. So rev-vdW-DF2 missed our pass mark (0.2 eV and 25%, with differences under 50% off and 85% right in sign). Trends between faces are barely tested. No measured case had a halogen, a precursor or a large ligand, or was on Mo or a compound.", "In all 26 whole reactions that were checked against tabulated enthalpies (of metal halides, carbonyls and RuO₄), all four methods put the way from the gaseous precursor to the film too far uphill, by a mean 1.6 to 1.9 eV a molecule (47% to 57% of the mean size). Their spread doesn't show this error, and how it's shared among the steps is unknown.", "A random 75 early fragments were searched again, about three times as hard and from another seed. In rev-vdW-DF2 that found a state over 0.1 eV lower (3% of a mean formation energy) in 6 of them, by at most 0.8 eV. The larger ones among them had had about 50 to 65 starts on PET-MAD, where later ones have 112."], "formation_energy_eV": {"reaction": "Zr(solid) + 6 CH4(g) + 3 NH3(g) → Zr(N(CH3)2)3* + 7.5 H2(g)", "rev-vdW-DF2": 2.11, "r²SCAN+rVV10": 2.55, "optB88-vdW": 1.84, "RPBE": 5.27, "range": "3.43 eV, 117% of their mean size (0.71 eV without RPBE)", "signs": "agree"}, "in_rev-vdW-DF2": {"bonded": "Zr to 4 Si and 2 Zr; N to 1 Si (×2)", "bonds_to_the_slab_Å": {"Zr1–Si(s)": [2.8, 2.88, 3.0, 3.25], "Zr1–Zr(s)": [3.2, 3.37], "N6–Si(s)": [1.89], "N15–Si(s)": [1.89]}, "own_bonds_Å": {"Zr1–N6": 2.4, "C2–N6": 1.47, "N6–C7": 1.47, "Zr1–N15": 2.33, "C11–N15": 1.48, "N15–C16": 1.48, "Zr1–N24": 2.07, "C20–N24": 1.46, "N24–C25": 1.45}, "bader_charge_e": -0.22, "bader_charges_e": {"Zr1": 1.78, "C2": 0.3, "N6": -1.36, "C7": 0.3, "C11": 0.29, "N15": -1.39, "C16": 0.27, "C20": 0.33, "N24": -1.14, "C25": 0.35}, "work_function_eV": {"clean": 4.93, "with_it": 3.81}, "d_band_centre_of_the_bonded_atoms_when_clean_eV": 1.31, "largest_move_of_a_slab_atom_Å": 0.3, "poses_and_their_eV_above_it_on_the_structures_mesh": [["Zr to 4 Si and 2 Zr; N to 1 Si (×2)", 0.0], ["Zr to 3 Si and 2 Zr; N to 1 Zr (×2)", 0.0], ["Zr to 3 Si and 3 Zr; N to 1 Si; N to 1 Zr", 0.05]], "structure_Å": "Zr1 0.00 0.00 1.23; C2 2.72 1.07 2.78; H3 2.38 0.72 3.76; H4 3.18 0.24 2.23; H5 3.50 1.84 2.93; N6 1.59 1.62 2.01; C7 0.98 2.73 2.76; H8 1.69 3.58 2.84; H9 0.70 2.40 3.77; H10 0.08 3.10 2.24; C11 -0.59 -3.01 2.26; H12 -0.55 -2.70 3.31; H13 -0.42 -4.10 2.19; H14 -1.59 -2.79 1.86; N15 0.44 -2.27 1.49; C16 1.76 -2.51 2.10; H17 2.02 -3.58 2.07; H18 2.54 -1.96 1.55; H19 1.76 -2.18 3.15; C20 -2.16 0.99 3.22; H21 -2.97 0.39 3.68; H22 -2.53 1.36 2.25; H23 -1.99 1.87 3.88; N24 -0.95 0.21 3.06; C25 -0.44 -0.23 4.35; H26 -1.17 -0.89 4.87; H27 0.50 -0.78 4.25; H28 -0.26 0.63 5.03; Si(s) -0.44 -0.66 -1.93; Zr(s) 2.30 -0.48 -1.18; Zr(s) -0.53 2.03 -1.18; Si(s) -2.29 -0.03 -0.39; Si(s) 0.42 -2.49 -0.40; Si(s) 1.89 1.90 0.17"}, "run_times": ["a search for a fragment's poses with the learned potential PET-MAD (118 atoms): 1,405 s on 16 vCPUs (Intel Xeon).", "relaxations with a learned potential, and not DFT (118 atoms): 26 s on one shared H100.", "rev-vdW-DF2 relaxation of a slab, 5 runs (90 to 118 atoms): 52 to 490 s each on 16 vCPUs (AMD EPYC, Intel Xeon).", "rev-vdW-DF2 single point on a slab, with a search for lower electronic states, 4 runs (90 to 118 atoms): 38 to 242 s each on 16 vCPUs (AMD EPYC, Intel Xeon).", "r²SCAN+rVV10 single point on a slab, with a search for lower electronic states, 2 runs (90 to 118 atoms): 129 to 317 s each on 16 vCPUs (AMD EPYC, Intel Xeon).", "optB88-vdW single point on a slab, with a search for lower electronic states, 2 runs (90 to 118 atoms): 42 to 58 s each on 16 vCPUs (AMD EPYC, Intel Xeon).", "RPBE single point on a slab, with a search for lower electronic states, 2 runs (90 to 118 atoms): 39 to 41 s each on 16 vCPUs (AMD EPYC, Intel Xeon).", "rev-vdW-DF2 force constants of an adsorbate by finite differences in the DFT code, 5 runs (118 atoms): 562 to 1,542 s each on 16 vCPUs (AMD EPYC, Intel Xeon)."]}